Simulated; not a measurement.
{"formula": "FeS2", "space_group": "Pa-3", "property": "the elastic constants, and the bulk, shear and Young's moduli", "method": {"name": "small strains, starting from the crystal as relaxed in optB88-vdW", "program": "VASP 6.6.1", "run_in": "optB88-vdW", "as_run": ["VASP strained the relaxed crystal, in optB88-vdW."], "in_general": "The cell is strained slightly along each independent direction, its atoms are relaxed, and the elastic constants are read from the stresses, in the ground state's own method and magnetic order. The moduli are Hill's means for a dense polycrystal at 0 K. They say how a perfect crystal gives at first, and nothing of when it yields or breaks. Our DFT code, VASP or ABINIT gives the forces and stresses, and our own scripts fit the constants to them. Outside our DFT code they also relax the atoms, and they correct VASP's stress for its cutoff."}, "notes": ["VASP strained the relaxed crystal, in optB88-vdW."], "structure": {"cell": {"a": 5.432}, "sites": [["Fe", "4a", 0, 0, 0], ["S", "8c", 0.3824, 0.3824, 0.3824]], "relaxed_in": "optB88-vdW", "starting_structure": "a measured one from the Crystallography Open Database"}, "values": {"bulk_modulus_in_GPa": 153, "shear_modulus_in_GPa": 132, "Young's_modulus_in_GPa": 308}, "notes_on_the_results": {"notes": ["Elastic constants in GPa (atoms relaxed under strains of about 1%): C₁₁ = 387, C₁₂ = 35.7, C₄₄ = 109.", "A polycrystal, by Hill's mean: bulk modulus 153 GPa, shear modulus 132 GPa, Young's modulus 308 GPa, Poisson's ratio 0.16."]}, "run_times": {"this_calculation": ["The learned potential PET-OMat, finite-difference Hessian to precondition DFT's relaxation, 2 runs (12 atoms): 7 s each on 4 vCPUs (AMD EPYC).", "VASP, optB88-vdW relaxation in a fixed cell for the elastic constants, 2 runs (12 atoms, 11×11×11 k-mesh, 2 steps): 21 to 22 min each on 16 vCPUs (AMD EPYC).", "Together these used 11 vCPU-hours."]}}